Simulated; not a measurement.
{"formula": "Ba3GaO4F", "space_group": "I4/mcm", "property": "lattice thermal conductivity", "of": {"temperature_K": 300}, "method": {"name": "the phonons' Boltzmann equation with three-phonon, four-phonon and isotope scattering, and wave-like tunnelling between branches, on forces from r²SCAN", "program": "The DFT code, phono3py 4.13 and FourPhonon 1.3, with our own scripts for the force constants", "known_error": "In our tests near 300 K, some in PBEsol, crystals that were too anharmonic for this method or had imaginary modes came out at 0.3 to 4 times the measured value."}, "notes": ["The crystal is taken as perfectly ordered, and any mixing of its elements on one kind of site, as in a solid solution, would usually lower the conductivity, and greatly if their masses differ widely.", "An element's sites are numbered in the order in which the structure lists them.", "Wavevectors q are in the reciprocal axes of the conventional cell.", "The remaining notes are on the crystal's structure and ground state.", "The gap in r²SCAN is typically 20 to 30% too narrow, by our tests."], "caution": "Some of these results are doubtful; see the notes after them.", "values": {"conductivity_W_per_m_K": null}, "structure": {"cell": {"a": 7.231, "c": 11.728}, "sites": [["Ba", "4a", 0, 0, 0.25], ["Ba", "8h", 0.1687, 0.6687, 0], ["Ga", "4b", 0, 0.5, 0.25], ["O", "16l", 0.1413, 0.6413, 0.351], ["F", "4c", 0, 0, 0]], "relaxed_in": "r²SCAN", "starting_structure": "a guess, made by putting other elements into another crystal's structure, and relaxing or resizing it with learned potentials"}, "ground_state": {"method": "r²SCAN", "program": "dft", "energy_above_hull_meV_per_atom": 0, "magnetic_order": "none"}, "notes_on_the_results": {"notes": ["The conductivity isn't settled, since at 300 K the calculated widths of its phonons are on average 8.4% of their frequencies, and we trust this perturbation theory only up to 8%. Without four-phonon scattering, whose calculated rates are unsure once they are so high, the mean width would be 4.5%. The fitted force constants give no imaginary phonon.", "The solution itself came to 0.99 W/(m K), as a mean over directions. That and the figures below may be far off, and count as no values. In our tests, crystals that were too anharmonic mostly came out at 0.4 to 0.9 times their measured conductivities, but CuI at 4 times. The force constants were fitted to the forces in 66 randomly displaced supercells, with Born charges found by perturbation theory with r²SCAN.", "By direction, the solution came to 1.00 W/(m K) in the plane of a and b, and 0.98 along c.", "The heat capacity is 2.12 MJ/(m³ K). In displacements as large as classical thermal motion's, the cubic forces are 18% of the harmonic ones. The strongest bonds set that figure, which says little of a loosely held atom. Over all the modes, most of which carry little heat, the phonons' widths are on average 8.4% of their frequencies, and would be 4.5% without four-phonon scattering. Four-phonon collisions make 32% of the scattering of those that carry the heat.", "Half of the heat is carried by phonons below 81 cm⁻¹, and nine tenths below 324, in a spectrum that reaches 651 and whose widest gap runs from 391 to 538. Half is carried by free paths of over 1.2 nm, in modes that hold 4.3% of the heat capacity. Half is carried by phonons that are faster than 1.9 km/s, and half by those that live longer than 0.86 ps. These medians follow whichever modes still carry the heat, so more scattering can raise them.", "By frequency, in steps of 50 cm⁻¹ from zero, the shares of the heat are 38, 18, 11, 7, 6, 7, 7 and 4%, with 2% above 400. By branch, counted from the lowest at each wavevector, the first 6 carry 17, 14, 3, 2, 7 and 2%, and the other 48 together 55%.", "These are the 8 modes with the largest shares of the heat on this mesh of 490 wavevectors, each with its number of equivalent wavevectors, its frequency, speed and lifetime, and their joint share: branch 1 at q = (1/7, 0, 0), ×4, 18 cm⁻¹, 2.6 km/s, 24 ps, 6.1%; branch 2 at q = (1/7, 0, 1/5), ×8, 23 cm⁻¹, 2.5 km/s, 8.6 ps, 3.2%; branch 2 at q = (1/7, 0, 0), ×4, 18 cm⁻¹, 2.7 km/s, 11 ps, 2.8%; branch 1 at q = (1/7, 0, 1/5), ×8, 20 cm⁻¹, 2.2 km/s, 10 ps, 2.8%; branch 5 at q = (1/7, 1/7, 0), ×4, 43 cm⁻¹, 4.2 km/s, 3.9 ps, 2.0%; branch 2 at q = (1/7, 1/7, 1/5), ×8, 28 cm⁻¹, 2.3 km/s, 7.2 ps, 2.0%; branch 2 at q = (0, 0, 1/5), ×2, 16 cm⁻¹, 2.7 km/s, 17 ps, 1.9%; branch 1 at q = (0, 0, 1/5), ×2, 16 cm⁻¹, 2.7 km/s, 17 ps, 1.9%. The modes nearest Γ also stand for the longer waves that the mesh misses, so their shares, and those of the lowest frequencies, depend on the mesh. The four-phonon rates are sampled at random, so the lifetime and share of a mode that is scattered mostly that way can be far off.", "It would be 38% higher without four-phonon scattering, the same with one isotope of each element, and the same by relaxation times. Tunnelling between modes gives 40% of it, or 0.40 W/(m K), which is left out of the shares of the heat above. Our own correction for the longest sound waves, which phono3py's mesh samples poorly, gives 7% of the conductivity. In grains of 100 nm, whose walls scatter every phonon, it is 0.94 W/(m K), or 95% as much. That includes 0.40 W/(m K) of tunnelling, which was calculated again with the walls' scattering added to the modes' widths. Of the heat in those grains, tunnelling aside, half is carried below 94 cm⁻¹ and nine tenths below 338, and the lowest three branches carry 30%. With tunnelling, the conductivity within such a grain is 0.94 W/(m K) along a, 0.94 along b and 0.92 along c. Tunnelling isn't calculated again for the mean values without four-phonon scattering and with one isotope of each element, but is held at 0.40 W/(m K).", "By the fitted force constants, the lowest optical mode at Γ is 38 cm⁻¹, with 95% of its kinetic energy on Ba (64% on Ba1 and 31% on Ba2); and the lowest mode of the waves that double the cell, at the zone-boundary point q = (0, 0, 1), is 36 cm⁻¹, with 46% of its kinetic energy on O, 31% on F and 22% on Ba (22% on Ba1). Under 40 cm⁻¹ the fit can be off by tens of cm⁻¹, and can hide a weak instability. A mode can be low because its atoms are heavy, so these shares needn't show which atom is held most loosely.", "At 300 K its phonons are strongly damped. Heat then also shifts their frequencies, which is left out, and can change the value by a third or more.", "A separate calculation of its harmonic spectrum, by frozen waves, found no imaginary mode at its own wavevectors."]}, "run_times": {"this_property": ["Drawing of randomly displaced supercells: 2 s on 4 vCPUs (AMD EPYC).", "r²SCAN single point, 42 runs: from 8 s (90 atoms, 2 k-points) to 25 s (54 atoms, 18 k-points) on 16 vCPUs (AMD EPYC), summing to 9.1 min.", "r²SCAN single point, 28 runs: from 14 s (54 atoms, 4 k-points) to 22 s (72 atoms, 2 k-points) on 4 vCPUs (AMD EPYC), summing to 8.7 min.", "r²SCAN DFPT permittivity and Born charges with their ground state (18 atoms, 32 k-points, further k-points of its own for the field's response): 11 s on 16 vCPUs (AMD EPYC).", "phono3py and FourPhonon, phonon Boltzmann transport with three-phonon scattering and randomly sampled four-phonon processes, after a fit of force constants to given forces (18 atoms, 490 three-phonon q-points): 4.0 min on 16 vCPUs (AMD EPYC).", "Together these used 4.1 vCPU-hours."]}}